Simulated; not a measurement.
{"material": "monolayer α-In₂Se₃ (tetrahedral In down) on Sc(0001)", "family": "contacts to monolayer semiconductors", "design": {"channel": "tetra-down-In2Se3", "contact": "Sc", "face": null}, "system": "monolayer α-In₂Se₃ (tetrahedral In down) on Sc(0001)", "channel": "α-In₂Se₃ (tetrahedral In down)", "contact": "Sc", "contact_structure": "hcp", "contact_face": "(0001)", "method": "One unstrained sheet on a slab of the contact, relaxed in r²SCAN+rVV10 by our DFT code, with 0.1 eV of Gaussian smearing, from a structure that the learned potential PET-MAD had chosen and relaxed. The free sheet's HSE06 band edges, with spin–orbit shifts from r²SCAN in VASP, are placed by the electrostatic potential at the sheet's innermost atoms. The values are the cells' weighted mean.", "check_against_measurements": {"summary": "Against published spectra of 18 monolayers on clean conductors (such as those of Bruix et al.), hole barriers were 0.20 eV off (root mean square, and 0.64 at worst), and the change from one channel to another 0.13 eV off, while three monolayer transistors' electron barriers (Xing et al. and Liu et al.) were 0.16 to 0.63 eV under the calculated ones. The change from one contact to another is much less sure: in those spectra it was 0.23 eV off, no better than predicting no change (0.20), and in devices, mostly of thicker flakes that were calculated as one sheet, it was 0.34 eV off against 0.42, a gain that rests on one laboratory's series, with only 5 of 14 large calculated changes measured at half their size or more. One more measured contact gave no result, as its relaxation didn't settle. A later comparison, with one spectrum each of MoSSe, WSSe, PtTe₂, phosphorene, arsenene and PbI₂ (such as that of Sakano et al.), was worse: their hole barriers were 0.38 eV off (0.73 for phosphorene), and a change of channel 0.41 eV, against 0.73 for predicting none. Beyond those, only the dichalcogenides of Mo and W, PtSe₂, InSe and GaSe were compared. The other properties, the metallic compounds and most of the other contacts weren't.", "properties": {"electron barrier": {"bar": "missed, with an error of 0.23 eV in a change of contact in spectra, against 0.20 for predicting no change, though it met the bar in devices and, over all the spectra, for a change of channel", "least_change_taken_as_resolved": "0.45 eV"}, "hole barrier": {"bar": "missed, with an error of 0.23 eV in a change of contact in spectra, against 0.20 for predicting no change, though it met the bar in devices and, over all the spectra, for a change of channel", "least_change_taken_as_resolved": "0.45 eV"}}, "failed": {"a barrier's change between two contacts, against spectra": "an error in a change of 0.23 eV, against a bar of 0.40 and 0.20 for predicting no change, though it beat that against devices"}}, "limits": "This is an ideal, clean and static contact to an undoped sheet, unlike a metal that is evaporated straight onto one. The free sheet's edges are moved rigidly, which leaves out the contact's screening of the gap and the mixing of their states. Barriers read from transistors can be far lower. Only pure Fe, Co and Ni have spin, and no charge density wave is looked for, though a contact's free top layer can relax into one. The sheet can shift one thin slab's work function by up to about 0.3 eV.", "notes": ["its edges are moved with the potential at its middle, so once carriers enter a band that lies on one side, the barriers can be off by about 0.3 eV"], "caution": "Some of these results are doubtful; see the notes after them.", "definitions": "The electron barrier is the sheet's conduction edge less the Fermi level, and the hole barrier the Fermi level less its valence edge. The spacing is between the two facing planes of atoms. The work of separation parts the two without letting either relax.", "free_sheet": {"structure": "α", "lattice_A": [4.028, 4.028], "ionisation_energy_eV": 5.498, "electron_affinity_eV": 3.96}, "values": {"electron_barrier_eV": 0.394, "hole_barrier_eV": 1.143, "work_function_of_slab_underside_eV": 3.568, "vacuum_level_change_on_adding_sheet_eV": 1.76, "rigid_work_of_separation_J_per_m2": 6.424, "spacing_between_outer_planes_A": 1.641}, "cells": [{"contact_thickness": "4 planes", "contact_strains": [0.0096, 0.0096], "area_A2": 126.45, "weight": 0.5, "values": {"electron_barrier_eV": 0.369, "hole_barrier_eV": 1.169, "work_function_of_slab_underside_eV": 3.554, "vacuum_level_change_on_adding_sheet_eV": 1.763, "rigid_work_of_separation_J_per_m2": 6.499, "spacing_between_outer_planes_A": 1.613}, "largest_force_eV_per_A": 0.039, "structure_from_learned_potential": {"cell_A": [[12.083, 0.0, 0.0], [-6.042, 10.465, 0.0], [0.0, 0.0, 32.204]], "symbols": ["Se", "In", "Se", "In", "Se", "Se", "In", "Se", "In", "Se", "Se", "In", "Se", "In", "Se", "Se", "In", "Se", "In", "Se", "Se", "In", "Se", "In", "Se", "Se", "In", "Se", "In", "Se", "Se", "In", "Se", "In", "Se", "Se", "In", "Se", "In", "Se", "Se", "In", "Se", "In", "Se", "Sc", "Sc", "Sc", "Sc", "Sc", "Sc", "Sc", "Sc", "Sc", "Sc", "Sc", "Sc", "Sc", "Sc", "Sc", "Sc", "Sc", "Sc", "Sc", "Sc", "Sc", "Sc", "Sc", "Sc", "Sc", "Sc", "Sc", "Sc", "Sc", "Sc", "Sc", "Sc", "Sc", "Sc", "Sc", "Sc", "Sc", "Sc", "Sc", "Sc", "Sc", "Sc", "Sc", "Sc", "Sc", "Sc", "Sc", "Sc", "Sc", "Sc", "Sc", "Sc"], "positions_A": [[3.701, 6.502, 16.114], [4.377, 6.797, 19.375], [4.676, 9.03, 20.998], [6.247, 8.041, 23.106], [4.041, 6.878, 24.119], [1.578, 10.413, 16.434], [2.534, 14.814, 20.064], [2.871, 12.241, 20.279], [4.26, 11.57, 22.71], [2.137, 10.315, 23.84], [-0.03, 13.751, 16.55], [1.233, 16.945, 18.772], [0.615, 15.72, 21.812], [1.836, 15.098, 24.04], [-0.115, 13.842, 25.204], [7.903, 6.609, 16.117], [6.845, 9.452, 19.202], [8.544, 9.041, 21.776], [9.951, 8.112, 23.827], [7.94, 7.007, 25.074], [4.999, 9.724, 16.46], [5.43, 12.112, 18.936], [6.484, 12.677, 21.527], [8.21, 11.517, 23.429], [5.992, 10.37, 24.413], [4.021, 14.129, 16.257], [4.049, 18.318, 19.541], [4.716, 15.963, 20.997], [6.013, 14.853, 23.237], [3.97, 13.696, 24.422], [12.088, 6.838, 16.766], [14.086, 8.43, 18.602], [12.404, 9.085, 20.596], [14.121, 7.9, 22.566], [12.216, 6.899, 24.202], [9.856, 9.914, 16.564], [12.068, 11.804, 19.397], [10.415, 12.469, 21.864], [11.956, 11.606, 23.833], [10.063, 10.367, 25.145], [8.241, 13.547, 16.267], [6.647, 14.876, 19.246], [8.576, 16.058, 20.946], [10.235, 14.824, 23.249], [8.087, 13.95, 24.624], [0.133, 0.042, 14.384], [3.183, 1.113, 14.74], [0.235, 3.274, 14.663], [-1.603, 5.905, 14.908], [-3.356, 8.512, 14.59], [6.405, 1.5, 14.646], [4.237, 4.17, 14.918], [1.54, 6.169, 14.73], [-0.289, 8.893, 15.024], [9.588, 1.439, 15.174], [7.661, 4.334, 14.86], [5.713, 7.394, 14.84], [3.009, 8.94, 14.764], [-0.465, 1.878, 12.102], [2.788, 2.683, 12.102], [0.465, 5.098, 12.102], [-1.859, 7.513, 12.102], [-4.183, 9.928, 12.102], [6.042, 3.488, 12.102], [3.718, 5.903, 12.102], [1.394, 8.318, 12.102], [5.112, 0.268, 12.102], [9.295, 4.293, 12.102], [6.971, 6.708, 12.102], [4.648, 9.123, 12.102], [8.366, 1.073, 12.102], [0.0, 0.0, 9.512], [3.253, 0.805, 9.512], [0.93, 3.22, 9.512], [-1.394, 5.635, 9.512], [-3.718, 8.05, 9.512], [6.506, 1.61, 9.512], [4.183, 4.025, 9.512], [1.859, 6.44, 9.512], [-0.465, 8.855, 9.512], [9.76, 2.415, 9.512], [7.436, 4.83, 9.512], [5.112, 7.245, 9.512], [2.788, 9.66, 9.512], [-0.465, 1.878, 7.0], [2.788, 2.683, 7.0], [0.465, 5.098, 7.0], [-1.859, 7.513, 7.0], [-4.183, 9.928, 7.0], [6.042, 3.488, 7.0], [3.718, 5.903, 7.0], [1.394, 8.318, 7.0], [5.112, 0.268, 7.0], [9.295, 4.293, 7.0], [6.971, 6.708, 7.0], [4.648, 9.123, 7.0], [8.366, 1.073, 7.0]]}, "structure_after_dft": {"cell_A": [[12.083, 0.0, 0.0], [-6.042, 10.465, 0.0], [0.0, 0.0, 32.204]], "symbols": ["Se", "In", "Se", "In", "Se", "Se", "In", "Se", "In", "Se", "Se", "In", "Se", "In", "Se", "Se", "In", "Se", "In", "Se", "Se", "In", "Se", "In", "Se", "Se", "In", "Se", "In", "Se", "Se", "In", "Se", "In", "Se", "Se", "In", "Se", "In", "Se", "Se", "In", "Se", "In", "Se", "Sc", "Sc", "Sc", "Sc", "Sc", "Sc", "Sc", "Sc", "Sc", "Sc", "Sc", "Sc", "Sc", "Sc", "Sc", "Sc", "Sc", "Sc", "Sc", "Sc", "Sc", "Sc", "Sc", "Sc", "Sc", "Sc", "Sc", "Sc", "Sc", "Sc", "Sc", "Sc", "Sc", "Sc", "Sc", "Sc", "Sc", "Sc", "Sc", "Sc", "Sc", "Sc", "Sc", "Sc", "Sc", "Sc", "Sc", "Sc", "Sc", "Sc", "Sc", "Sc"], "positions_A": [[3.602, 6.401, 16.184], [4.77, 6.443, 19.562], [4.531, 9.121, 20.93], [6.136, 8.19, 23.075], [3.926, 6.988, 24.049], [1.604, 10.446, 16.467], [2.391, 15.119, 19.946], [2.884, 12.531, 20.092], [4.162, 11.644, 22.553], [2.056, 10.445, 23.777], [-0.053, 13.735, 16.522], [1.725, 17.672, 18.823], [0.436, 15.759, 21.751], [1.731, 15.193, 23.984], [-0.196, 13.917, 25.166], [7.885, 6.613, 16.182], [6.394, 9.77, 19.04], [8.445, 9.105, 21.725], [9.843, 8.226, 23.786], [7.82, 7.103, 25.01], [5.037, 9.574, 16.445], [5.435, 12.498, 18.888], [6.422, 12.809, 21.484], [8.136, 11.609, 23.374], [5.88, 10.507, 24.352], [3.965, 14.096, 16.22], [4.287, 18.584, 19.666], [4.622, 16.166, 21.042], [5.939, 14.969, 23.187], [3.859, 13.78, 24.279], [12.106, 6.775, 16.805], [14.381, 8.338, 18.752], [12.486, 9.297, 20.619], [13.969, 7.993, 22.583], [12.098, 7.001, 24.223], [9.85, 9.845, 16.598], [12.053, 11.899, 19.271], [10.294, 12.61, 21.806], [11.866, 11.707, 23.725], [9.988, 10.485, 25.086], [8.253, 13.315, 16.334], [6.499, 15.149, 19.319], [8.423, 16.213, 20.897], [10.119, 14.892, 23.303], [7.962, 14.036, 24.62], [0.21, 0.057, 14.422], [3.212, 1.016, 14.694], [0.274, 3.269, 14.729], [-1.616, 5.896, 14.965], [-3.355, 8.468, 14.604], [6.42, 1.482, 14.631], [4.118, 4.102, 14.976], [1.523, 6.203, 14.645], [-0.235, 8.917, 15.168], [9.619, 1.392, 15.057], [7.652, 4.371, 14.868], [5.637, 7.289, 14.902], [2.989, 8.88, 14.793], [-0.465, 1.878, 12.111], [2.788, 2.683, 12.111], [0.465, 5.098, 12.111], [-1.859, 7.513, 12.111], [-4.183, 9.928, 12.111], [6.042, 3.488, 12.111], [3.718, 5.903, 12.111], [1.394, 8.318, 12.111], [5.112, 0.268, 12.111], [9.295, 4.293, 12.111], [6.971, 6.708, 12.111], [4.648, 9.123, 12.111], [8.366, 1.073, 12.111], [0.0, 0.0, 9.522], [3.253, 0.805, 9.522], [0.93, 3.22, 9.522], [-1.394, 5.635, 9.522], [-3.718, 8.05, 9.522], [6.506, 1.61, 9.522], [4.183, 4.025, 9.522], [1.859, 6.44, 9.522], [-0.465, 8.855, 9.522], [9.76, 2.415, 9.522], [7.436, 4.83, 9.522], [5.112, 7.245, 9.522], [2.788, 9.66, 9.522], [-0.465, 1.878, 7.032], [2.788, 2.683, 7.032], [0.465, 5.098, 7.032], [-1.859, 7.513, 7.032], [-4.183, 9.928, 7.032], [6.042, 3.488, 7.032], [3.718, 5.903, 7.032], [1.394, 8.318, 7.032], [5.112, 0.268, 7.032], [9.295, 4.293, 7.032], [6.971, 6.708, 7.032], [4.648, 9.123, 7.032], [8.366, 1.073, 7.032]]}}, {"contact_thickness": "5 planes", "contact_strains": [0.0096, 0.0096], "area_A2": 126.45, "weight": 0.5, "values": {"electron_barrier_eV": 0.42, "hole_barrier_eV": 1.117, "work_function_of_slab_underside_eV": 3.583, "vacuum_level_change_on_adding_sheet_eV": 1.758, "rigid_work_of_separation_J_per_m2": 6.349, "spacing_between_outer_planes_A": 1.67}, "largest_force_eV_per_A": 0.022, "structure_from_learned_potential": {"cell_A": [[12.083, 0.0, 0.0], [-6.042, 10.465, 0.0], [0.0, 0.0, 34.694]], "symbols": ["Se", "In", "Se", "In", "Se", "Se", "In", "Se", "In", "Se", "Se", "In", "Se", "In", "Se", "Se", "In", "Se", "In", "Se", "Se", "In", "Se", "In", "Se", "Se", "In", "Se", "In", "Se", "Se", "In", "Se", "In", "Se", "Se", "In", "Se", "In", "Se", "Se", "In", "Se", "In", "Se", "Sc", "Sc", "Sc", "Sc", "Sc", "Sc", "Sc", "Sc", "Sc", "Sc", "Sc", "Sc", "Sc", "Sc", "Sc", "Sc", "Sc", "Sc", "Sc", "Sc", "Sc", "Sc", "Sc", "Sc", "Sc", "Sc", "Sc", "Sc", "Sc", "Sc", "Sc", "Sc", "Sc", "Sc", "Sc", "Sc", "Sc", "Sc", "Sc", "Sc", "Sc", "Sc", "Sc", "Sc", "Sc", "Sc", "Sc", "Sc", "Sc", "Sc", "Sc", "Sc", "Sc", "Sc", "Sc", "Sc", "Sc", "Sc", "Sc", "Sc", "Sc", "Sc", "Sc", "Sc", "Sc"], "positions_A": [[3.764, 6.697, 18.591], [4.656, 6.906, 22.039], [4.772, 9.071, 23.594], [6.454, 8.229, 25.73], [4.288, 7.128, 26.844], [2.346, 10.796, 19.108], [2.749, 14.875, 22.814], [2.846, 12.368, 23.415], [4.31, 11.809, 25.628], [2.27, 10.404, 26.659], [0.08, 13.943, 19.175], [0.828, 15.834, 21.066], [0.834, 16.037, 24.443], [2.061, 15.366, 26.674], [0.065, 14.062, 27.687], [8.2, 6.431, 18.877], [8.731, 11.443, 22.243], [8.711, 9.176, 24.345], [10.212, 8.348, 26.368], [8.225, 7.273, 27.694], [6.587, 9.428, 19.27], [5.053, 11.393, 21.699], [6.649, 12.753, 23.907], [8.381, 11.739, 25.93], [6.201, 10.598, 27.015], [4.652, 14.026, 19.15], [4.195, 18.507, 21.982], [4.889, 16.149, 23.495], [6.24, 15.143, 25.661], [4.266, 14.052, 27.069], [12.188, 7.024, 19.23], [14.265, 8.343, 21.114], [12.67, 9.146, 23.119], [14.535, 8.139, 25.089], [12.49, 7.153, 26.673], [10.597, 10.358, 19.0], [12.429, 11.811, 22.068], [10.698, 12.67, 24.346], [12.188, 11.799, 26.37], [10.229, 10.634, 27.648], [8.467, 13.53, 19.015], [6.913, 14.867, 21.779], [8.877, 16.2, 23.615], [10.451, 15.155, 25.732], [8.284, 14.19, 27.033], [0.045, 0.062, 17.06], [3.157, 1.196, 17.251], [0.549, 3.286, 17.302], [-1.57, 5.709, 17.588], [-3.32, 8.729, 17.86], [6.443, 1.421, 17.596], [4.232, 4.23, 17.531], [1.61, 6.293, 17.231], [-0.251, 8.785, 17.264], [9.608, 2.126, 17.357], [7.478, 4.584, 17.184], [5.92, 7.443, 17.519], [3.029, 9.148, 17.26], [-0.465, 1.878, 14.71], [2.788, 2.683, 14.71], [0.465, 5.098, 14.71], [-1.859, 7.513, 14.71], [-4.183, 9.928, 14.71], [6.042, 3.488, 14.71], [3.718, 5.903, 14.71], [1.394, 8.318, 14.71], [5.112, 0.268, 14.71], [9.295, 4.293, 14.71], [6.971, 6.708, 14.71], [4.648, 9.123, 14.71], [8.366, 1.073, 14.71], [0.0, 0.0, 12.107], [3.253, 0.805, 12.107], [0.93, 3.22, 12.107], [-1.394, 5.635, 12.107], [-3.718, 8.05, 12.107], [6.506, 1.61, 12.107], [4.183, 4.025, 12.107], [1.859, 6.44, 12.107], [-0.465, 8.855, 12.107], [9.76, 2.415, 12.107], [7.436, 4.83, 12.107], [5.112, 7.245, 12.107], [2.788, 9.66, 12.107], [-0.465, 1.878, 9.505], [2.788, 2.683, 9.505], [0.465, 5.098, 9.505], [-1.859, 7.513, 9.505], [-4.183, 9.928, 9.505], [6.042, 3.488, 9.505], [3.718, 5.903, 9.505], [1.394, 8.318, 9.505], [5.112, 0.268, 9.505], [9.295, 4.293, 9.505], [6.971, 6.708, 9.505], [4.648, 9.123, 9.505], [8.366, 1.073, 9.505], [0.0, 0.0, 7.0], [3.253, 0.805, 7.0], [0.93, 3.22, 7.0], [-1.394, 5.635, 7.0], [-3.718, 8.05, 7.0], [6.506, 1.61, 7.0], [4.183, 4.025, 7.0], [1.859, 6.44, 7.0], [-0.465, 8.855, 7.0], [9.76, 2.415, 7.0], [7.436, 4.83, 7.0], [5.112, 7.245, 7.0], [2.788, 9.66, 7.0]]}, "structure_after_dft": {"cell_A": [[12.083, 0.0, 0.0], [-6.042, 10.465, 0.0], [0.0, 0.0, 34.694]], "symbols": ["Se", "In", "Se", "In", "Se", "Se", "In", "Se", "In", "Se", "Se", "In", "Se", "In", "Se", "Se", "In", "Se", "In", "Se", "Se", "In", "Se", "In", "Se", "Se", "In", "Se", "In", "Se", "Se", "In", "Se", "In", "Se", "Se", "In", "Se", "In", "Se", "Se", "In", "Se", "In", "Se", "Sc", "Sc", "Sc", "Sc", "Sc", "Sc", "Sc", "Sc", "Sc", "Sc", "Sc", "Sc", "Sc", "Sc", "Sc", "Sc", "Sc", "Sc", "Sc", "Sc", "Sc", "Sc", "Sc", "Sc", "Sc", "Sc", "Sc", "Sc", "Sc", "Sc", "Sc", "Sc", "Sc", "Sc", "Sc", "Sc", "Sc", "Sc", "Sc", "Sc", "Sc", "Sc", "Sc", "Sc", "Sc", "Sc", "Sc", "Sc", "Sc", "Sc", "Sc", "Sc", "Sc", "Sc", "Sc", "Sc", "Sc", "Sc", "Sc", "Sc", "Sc", "Sc", "Sc", "Sc", "Sc"], "positions_A": [[3.747, 6.639, 18.571], [4.643, 6.878, 22.081], [4.741, 9.065, 23.575], [6.394, 8.25, 25.722], [4.227, 7.164, 26.85], [2.468, 10.87, 19.108], [2.701, 14.874, 22.82], [2.849, 12.352, 23.318], [4.261, 11.858, 25.562], [2.23, 10.45, 26.599], [0.094, 13.959, 19.1], [0.791, 15.81, 21.046], [0.791, 16.066, 24.447], [2.002, 15.394, 26.678], [0.018, 14.087, 27.702], [8.234, 6.365, 18.916], [8.846, 11.463, 22.292], [8.654, 9.207, 24.302], [10.159, 8.382, 26.314], [8.182, 7.311, 27.668], [6.661, 9.382, 19.265], [5.138, 11.397, 21.662], [6.661, 12.769, 23.858], [8.345, 11.767, 25.929], [6.134, 10.633, 26.961], [4.759, 14.034, 19.184], [4.131, 18.576, 21.936], [4.877, 16.151, 23.334], [6.209, 15.154, 25.518], [4.23, 14.105, 26.976], [12.2, 7.065, 19.212], [14.227, 8.25, 21.117], [12.645, 9.155, 23.058], [14.495, 8.167, 25.055], [12.42, 7.154, 26.568], [10.653, 10.335, 18.973], [12.37, 11.824, 22.026], [10.668, 12.728, 24.35], [12.138, 11.828, 26.365], [10.183, 10.647, 27.635], [8.514, 13.377, 19.029], [6.953, 14.823, 21.678], [8.824, 16.207, 23.626], [10.382, 15.183, 25.782], [8.195, 14.216, 27.02], [0.013, 0.06, 17.067], [3.163, 1.116, 17.19], [0.608, 3.269, 17.314], [-1.549, 5.672, 17.577], [-3.296, 8.67, 17.851], [6.496, 1.371, 17.641], [4.158, 4.191, 17.52], [1.59, 6.3, 17.167], [-0.273, 8.751, 17.174], [9.672, 2.175, 17.351], [7.503, 4.623, 17.115], [5.931, 7.434, 17.546], [3.034, 9.119, 17.296], [-0.465, 1.878, 14.703], [2.788, 2.683, 14.703], [0.465, 5.098, 14.703], [-1.859, 7.513, 14.703], [-4.183, 9.928, 14.703], [6.042, 3.488, 14.703], [3.718, 5.903, 14.703], [1.394, 8.318, 14.703], [5.112, 0.268, 14.703], [9.295, 4.293, 14.703], [6.971, 6.708, 14.703], [4.648, 9.123, 14.703], [8.366, 1.073, 14.703], [0.0, 0.0, 12.136], [3.253, 0.805, 12.136], [0.93, 3.22, 12.136], [-1.394, 5.635, 12.136], [-3.718, 8.05, 12.136], [6.506, 1.61, 12.136], [4.183, 4.025, 12.136], [1.859, 6.44, 12.136], [-0.465, 8.855, 12.136], [9.76, 2.415, 12.136], [7.436, 4.83, 12.136], [5.112, 7.245, 12.136], [2.788, 9.66, 12.136], [-0.465, 1.878, 9.542], [2.788, 2.683, 9.542], [0.465, 5.098, 9.542], [-1.859, 7.513, 9.542], [-4.183, 9.928, 9.542], [6.042, 3.488, 9.542], [3.718, 5.903, 9.542], [1.394, 8.318, 9.542], [5.112, 0.268, 9.542], [9.295, 4.293, 9.542], [6.971, 6.708, 9.542], [4.648, 9.123, 9.542], [8.366, 1.073, 9.542], [0.0, 0.0, 7.047], [3.253, 0.805, 7.047], [0.93, 3.22, 7.047], [-1.394, 5.635, 7.047], [-3.718, 8.05, 7.047], [6.506, 1.61, 7.047], [4.183, 4.025, 7.047], [1.859, 6.44, 7.047], [-0.465, 8.855, 7.047], [9.76, 2.415, 7.047], [7.436, 4.83, 7.047], [5.112, 7.245, 7.047], [2.788, 9.66, 7.047]]}}], "notes_on_the_results": {"notes": ["in the first cell, the contact's top atoms have rearranged, by up to 0.96 Å over the learned potential's relaxation and DFT's, while the slab's underside was held flat, so the barriers and the step in the vacuum level include any change that this makes in the contact", "in the first cell, the atoms of the sheet's lowest plane lie from 1.38 to 2.00 Å over the contact's top plane, and the barriers are means over places that differ by up to 0.23 eV", "in the second cell, the contact's top atoms have rearranged, by up to 0.87 Å over the learned potential's relaxation and DFT's, while the slab's underside was held flat, so the barriers and the step in the vacuum level include any change that this makes in the contact", "in the second cell, the atoms of the sheet's lowest plane lie from 1.20 to 1.89 Å over the contact's top plane, and the barriers are means over places that differ by up to 0.25 eV", "the sheet is polar, so its ionisation energy and affinity are those of the side that faces the contact; on the free sheet's far side the vacuum level differs from that side's by +1.36 eV, in r²SCAN", "a bond in the sheet has changed by over 10%, so the barriers only say where the free sheet's edges would lie"]}, "run_times": ["starting structure from the learned potential PET-MAD, 2 runs (97 to 110 atoms): 124 to 158 s each on 16 vCPUs (AMD EPYC).", "r²SCAN+rVV10 relaxation in our DFT code, 2 runs (97 to 110 atoms): 493 to 972 s each on 60 vCPUs (AMD EPYC).", "r²SCAN+rVV10 single point in our DFT code, 2 runs (97 to 110 atoms): 271 to 334 s each on 60 vCPUs (AMD EPYC, Intel Xeon).", "r²SCAN+rVV10 single points on the whole and its two parts in our DFT code, 2 runs (97 to 110 atoms): 193 to 503 s each on 60 vCPUs (AMD EPYC, Intel Xeon)."]}